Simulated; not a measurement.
{"material": "YRh on H-terminated diamond(001)", "family": "contacts to diamond", "design": {"semiconductor": "diamond", "face": "(001)", "contact": "YRh", "termination": "H"}, "name": "YRh on H-terminated diamond(001)", "semiconductor": "diamond", "semiconductor_face": "(001)", "contact": "YRh", "contact_structure": "relaxed from COD 2310893", "contact_space_group": "Pm-3m", "spin": "none, so any magnetic order is left out", "terminating_element": "H", "segregated_element": null, "method": "Periodic cells of alternating semiconductor and contact, each with two interfaces and its own orientation of the contact, which takes the strain. The learned potential PET-MAD chose each cell's endings and arrangement. Our DFT code then relaxed all but the semiconductor's middle in r²SCAN (PAW, 480 eV). A barrier joins r²SCAN's Fermi level to the bulk's HSE06 band edges through the electrostatic potential in that middle, with spin–orbit coupling in the valence edge. It and the interface energy are means of the cell's two interfaces. The interface energy is against the bulk semiconductor and the strained contact, whose strain energy is the learned potential's, at the chemical potentials given, which are in the middle of any range that is left free, and against the pure element for any added atoms. That with no reservoir has each cell at the potentials that favour it least, of those that the two crystals allow. A relaxation has settled once its forces are under 0.12 eV/Å and the next step promises under 0.03 eV, or once they are under 0.35 eV/Å and two steps have gained under 0.03 eV.", "check_against_measurements": {"summary": "This method failed its comparison with measurements on such contacts. Against published hole barriers of 38 contacts on bare or terminated diamond, it was 0.62 eV off (root mean square), and 0.31 eV too high on average. The difference between two contacts or terminations was 0.66 eV off, which ties with the 0.67 eV of predicting none. Compounds and interface energies are unchecked. That comparison came before terminated faces were made to keep their order, and a rerun of most of those cases was no better. The calculated gap is 5.30 eV, against a measured 5.47 (as quoted by Baumann and Nemanich, Journal of Applied Physics 83, 2072, 1998). So these values are this method's, and aren't known to be a real contact's.", "properties": {}}, "notes": ["every interface is clean and at 0 K; the search lets the outer 3 to 4 Å of each crystal mix, which for a reactive metal can take up most or all of the contact, as that may be only 11 Å thick", "the search is short and can miss the lowest arrangement, and the barriers have no image lowering or band bending", "the k-mesh is shifted to leave out the zone's centre, so states at a band's very edge aren't sampled; a negative barrier means that the Fermi level lies in the band, and its size is rough", "VASP supplied the band edges' small steps from the k-mesh to the true extrema, and the spin–orbit shift", "each face has one terminating atom for each of its outer atoms, and the search favoured arrangements that keep that layer on it under the contact"], "electron_barrier_eV": 3.64, "hole_barrier_eV": 1.66, "hse06_band_gap_eV": 5.3, "interface_energy_J_per_m2": 1.47, "interface_energy_with_no_reservoir_J_per_m2": 1.76, "values_are": "means over the cells", "cells_without_a_result": 0, "barrier_standard_error_eV": 0.45, "barrier_standard_error_is": "from these cells' scatter", "chemical_potentials_against_the_elements_eV": {"C": 0.0, "Y": -0.89, "Rh": -0.89}, "cells": [{"contact_face": "(110)", "contact_strains_percent": [4.2, -1.7], "area_angstrom2": 50.7, "formula": "C176H16Rh18Y18", "electron_barrier_eV": 4.1, "hole_barrier_eV": 1.2, "interface_energy_J_per_m2": 1.53, "k_mesh": [6, 4, 1], "largest_force_eV_per_angstrom": 0.134, "relaxation_settled": true, "thickest_mixed_layer_angstrom": 0.0, "contact_atoms": 36, "contact_atoms_over_3.6_angstrom_from_the_semiconductors": 36, "structure_from_the_learned_potential": {"lattice_angstrom": [[5.035, 0.0, 0.0], [0.0, 10.071, 0.0], [-2.472, 1.778, 37.206]], "species": ["Y", "Y", "Y", "Rh", "Rh", "Rh", "Rh", "Rh", "Rh", "Y", "Y", "Y", "H", "H", "H", "H", "H", "H", "H", "H", "C", "C", "C", "C", "C", "C", "C", "C", "C", "C", "C", "C", "C", "C", "C", "C", "C", "C", "C", "C", "C", "C", "C", "C", "C", "C", "C", "C", "C", "C", "C", "C", "C", "C", "C", "C", "C", "C", "C", "C", "C", "C", "C", "C", "C", "C", "C", "C", "C", "C", "C", "C", "C", "C", "C", "C", "C", "C", "C", "C", "C", "C", "C", "C", "C", "C", "C", "C", "C", "C", "C", "C", "C", "C", "C", "C", "C", "C", "C", "C", "C", "C", "C", "C", "C", "C", "C", "C", "C", "C", "C", "C", "C", "C", "C", "C", "C", "C", "C", "C", "C", "C", "C", "C", "C", "C", "C", "C", "C", "C", "C", "C", "C", "C", "C", "C", "C", "C", "C", "C", "C", "C", "C", "C", "C", "C", "C", "C", "C", "C", "C", "C", "C", "C", "C", "C", "C", "C", "C", "C", "C", "C", "C", "C", "C", "C", "C", "C", "C", "C", "C", "C", "C", "C", "C", "C", "C", "C", "C", "C", "C", "C", "C", "C", "C", "C", "C", "C", "C", "C", "C", "C", "C", "C", "C", "C", "H", "H", "H", "H", "H", "H", "H", "H", "Y", "Y", "Y", "Rh", "Rh", "Rh", "Rh", "Rh", "Rh", "Y", "Y", "Y", "Y", "Y", "Y", "Rh", "Rh", "Rh", "Y", "Y", "Y", "Rh", "Rh", "Rh"], "cartesian_positions_angstrom": [[2.495, 5.792, -14.588], [2.498, 9.156, -14.59], [2.499, 2.439, -14.577], [-0.027, 7.474, -14.477], [-0.026, 0.767, -14.466], [-0.027, 4.114, -14.464], [2.466, 7.476, -12.411], [2.469, 4.117, -12.385], [2.462, 0.769, -12.39], [5.019, 5.807, -12.165], [-0.008, 9.141, -12.171], [-0.007, 2.438, -12.136], [1.276, 1.25, -9.829], [3.763, 3.789, -9.825], [3.749, 8.81, -9.822], [1.274, 3.782, -9.83], [1.291, 8.803, -9.817], [3.753, 1.25, -9.826], [1.29, 6.3, -9.826], [3.741, 6.305, -9.816], [4.226, 8.819, -8.824], [0.808, 1.261, -8.827], [0.808, 8.809, -8.823], [4.231, 3.774, -8.821], [0.815, 6.29, -8.828], [4.229, 6.298, -8.823], [0.812, 3.777, -8.823], [4.225, 1.266, -8.824], [3.871, 7.558, -8.013], [1.167, 0.001, -8.018], [3.872, 2.518, -8.012], [3.874, 0.008, -8.017], [1.164, 7.55, -8.014], [1.169, 5.035, -8.017], [3.874, 5.037, -8.015], [1.168, 2.519, -8.015], [2.516, 7.556, -7.208], [2.521, -0.0, -7.21], [2.517, 5.042, -7.209], [2.52, 2.52, -7.202], [0.004, 0.003, -7.028], [5.038, 7.555, -7.028], [5.043, 5.038, -7.027], [5.039, 2.519, -7.023], [2.52, 8.814, -6.278], [2.517, 1.254, -6.28], [2.519, 6.297, -6.28], [2.52, 3.781, -6.279], [5.04, 1.259, -6.173], [5.038, 6.297, -6.177], [5.038, 3.782, -6.176], [0.004, 8.815, -6.174], [1.274, 8.816, -5.34], [3.765, 8.814, -5.336], [3.766, 1.26, -5.335], [1.275, 1.259, -5.337], [1.276, 6.293, -5.336], [3.765, 6.295, -5.336], [1.273, 3.78, -5.335], [3.764, 3.777, -5.336], [1.272, 5.036, -4.445], [3.761, 0.002, -4.448], [1.273, 0.001, -4.448], [3.763, 7.554, -4.45], [3.764, 2.52, -4.45], [1.271, 7.558, -4.451], [3.764, 5.036, -4.449], [1.274, 2.519, -4.45], [2.518, 7.553, -3.561], [2.518, 0.0, -3.561], [2.518, 2.518, -3.561], [2.518, 5.036, -3.561], [0.0, 7.553, -3.561], [0.0, 0.0, -3.561], [0.0, 2.518, -3.561], [5.036, 5.036, -3.561], [2.518, 8.812, -2.67], [2.518, 1.259, -2.67], [2.518, 3.777, -2.67], [2.518, 6.294, -2.67], [0.0, 8.812, -2.67], [0.0, 1.259, -2.67], [5.036, 3.777, -2.67], [5.036, 6.294, -2.67], [3.777, 6.294, -1.78], [3.777, 8.812, -1.78], [3.777, 1.259, -1.78], [3.777, 3.777, -1.78], [1.259, 6.294, -1.78], [1.259, 8.812, -1.78], [1.259, 1.259, -1.78], [1.259, 3.777, -1.78], [3.777, 7.553, -0.89], [3.777, 10.071, -0.89], [3.777, 2.518, -0.89], [3.777, 5.036, -0.89], [1.259, 7.553, -0.89], [1.259, 10.071, -0.89], [1.259, 2.518, -0.89], [1.259, 5.036, -0.89], [0.0, 5.036, 0.0], [0.0, 7.553, 0.0], [0.0, 0.0, 0.0], [0.0, 2.518, 0.0], [2.518, 5.036, 0.0], [2.518, 7.553, 0.0], [2.518, 0.0, 0.0], [2.518, 2.518, 0.0], [0.0, 6.294, 0.89], [0.0, 8.812, 0.89], [0.0, 1.259, 0.89], [5.036, 3.777, 0.89], [2.518, 6.294, 0.89], [2.518, 8.812, 0.89], [2.518, 1.259, 0.89], [2.518, 3.777, 0.89], [1.259, 3.777, 1.78], [1.259, 6.294, 1.78], [1.259, 8.812, 1.78], [1.259, 1.259, 1.78], [3.777, 3.777, 1.78], [3.777, 6.294, 1.78], [3.777, 8.812, 1.78], [3.777, 1.259, 1.78], [1.259, 5.036, 2.67], [1.259, 7.553, 2.67], [1.259, 0.0, 2.67], [1.259, 2.518, 2.67], [3.777, 5.036, 2.67], [3.777, 7.553, 2.67], [3.777, 0.0, 2.67], [3.777, 2.518, 2.67], [2.518, 2.518, 3.561], [2.518, 5.036, 3.561], [2.518, 7.553, 3.561], [2.518, 0.0, 3.561], [5.036, 2.518, 3.561], [5.036, 5.036, 3.561], [5.036, 7.553, 3.561], [0.0, 0.0, 3.561], [2.516, 6.296, 4.443], [2.52, 1.258, 4.444], [2.519, 3.775, 4.446], [2.518, 8.812, 4.444], [5.036, 6.294, 4.454], [5.035, 1.257, 4.452], [5.035, 8.814, 4.454], [5.037, 3.776, 4.456], [3.762, 1.255, 5.336], [1.273, 6.296, 5.338], [1.274, 1.257, 5.335], [3.762, 6.294, 5.335], [3.763, 8.814, 5.341], [1.273, 8.813, 5.339], [3.763, 3.776, 5.34], [1.274, 3.775, 5.343], [3.762, 10.073, 6.229], [1.275, 10.068, 6.226], [3.76, 2.518, 6.227], [3.76, 7.553, 6.228], [1.276, 5.034, 6.231], [1.276, 2.514, 6.229], [3.761, 5.039, 6.225], [1.271, 7.55, 6.228], [5.036, 10.071, 7.065], [5.036, 7.552, 7.064], [-0.0, 5.037, 7.063], [5.036, 2.52, 7.066], [2.516, 0.005, 7.17], [2.518, 5.038, 7.167], [2.517, 2.519, 7.168], [2.52, 7.558, 7.173], [0.002, 6.298, 7.915], [5.035, 1.262, 7.918], [-0.002, 3.774, 7.917], [0.003, 8.813, 7.917], [2.52, 1.265, 8.097], [2.516, 6.3, 8.097], [2.52, 3.779, 8.097], [2.517, 8.813, 8.1], [3.871, 6.294, 8.908], [1.166, 1.256, 8.909], [1.164, 3.779, 8.906], [3.87, 3.782, 8.906], [1.164, 6.297, 8.908], [3.872, 1.261, 8.91], [3.872, 8.811, 8.91], [1.164, 8.813, 8.909], [4.228, 5.035, 9.715], [0.805, 2.515, 9.709], [4.23, 0.001, 9.716], [0.81, 0.002, 9.721], [4.225, 2.519, 9.714], [0.802, 5.039, 9.714], [0.809, 7.559, 9.715], [4.227, 7.552, 9.722], [3.758, 5.053, 10.716], [1.293, 7.551, 10.709], [3.735, 7.553, 10.712], [1.283, 10.063, 10.721], [3.756, 10.058, 10.717], [1.283, 2.52, 10.711], [3.762, 2.522, 10.721], [1.267, 5.051, 10.716], [0.027, 0.846, 13.072], [0.029, 4.221, 13.071], [0.025, 7.568, 13.078], [2.537, 2.535, 13.299], [2.54, 9.248, 13.321], [2.538, 5.893, 13.321], [0.022, 2.535, 15.382], [0.022, 9.252, 15.386], [0.022, 5.889, 15.386], [2.543, 0.859, 15.497], [2.544, 4.21, 15.497], [2.542, 7.57, 15.504], [0.026, 4.215, 17.848], [0.024, 7.572, 17.851], [0.026, 0.86, 17.846], [2.539, 2.537, 17.918], [2.538, 5.891, 17.918], [2.538, 9.251, 17.918], [2.545, 4.217, 20.276], [2.542, 7.572, 20.27], [2.544, 0.861, 20.269], [0.023, 2.54, 20.203], [0.021, 5.892, 20.203], [0.022, 9.252, 20.202]]}, "structure_relaxed_in_r2scan": {"lattice_angstrom": [[5.035, 0.0, 0.0], [0.0, 10.071, 0.0], [-2.47, 1.762, 37.884]], "species": ["Y", "Y", "Y", "Rh", "Rh", "Rh", "Rh", "Rh", "Rh", "Y", "Y", "Y", "H", "H", "H", "H", "H", "H", "H", "H", "C", "C", "C", "C", "C", "C", "C", "C", "C", "C", "C", "C", "C", "C", "C", "C", "C", "C", "C", "C", "C", "C", "C", "C", "C", "C", "C", "C", "C", "C", "C", "C", "C", "C", "C", "C", "C", "C", "C", "C", "C", "C", "C", "C", "C", "C", "C", "C", "C", "C", "C", "C", "C", "C", "C", "C", "C", "C", "C", "C", "C", "C", "C", "C", "C", "C", "C", "C", "C", "C", "C", "C", "C", "C", "C", "C", "C", "C", "C", "C", "C", "C", "C", "C", "C", "C", "C", "C", "C", "C", "C", "C", "C", "C", "C", "C", "C", "C", "C", "C", "C", "C", "C", "C", "C", "C", "C", "C", "C", "C", "C", "C", "C", "C", "C", "C", "C", "C", "C", "C", "C", "C", "C", "C", "C", "C", "C", "C", "C", "C", "C", "C", "C", "C", "C", "C", "C", "C", "C", "C", "C", "C", "C", "C", "C", "C", "C", "C", "C", "C", "C", "C", "C", "C", "C", "C", "C", "C", "C", "C", "C", "C", "C", "C", "C", "C", "C", "C", "C", "C", "C", "C", "C", "C", "C", "C", "H", "H", "H", "H", "H", "H", "H", "H", "Y", "Y", "Y", "Rh", "Rh", "Rh", "Rh", "Rh", "Rh", "Y", "Y", "Y", "Y", "Y", "Y", "Rh", "Rh", "Rh", "Y", "Y", "Y", "Rh", "Rh", "Rh"], "cartesian_positions_angstrom": [[2.492, 5.811, -14.954], [2.491, 9.164, -14.955], [2.49, 2.452, -14.963], [-0.024, 7.487, -14.888], [-0.025, 0.771, -14.894], [-0.025, 4.132, -14.893], [2.497, 7.486, -12.753], [2.493, 4.129, -12.763], [2.496, 0.769, -12.763], [5.007, 5.808, -12.565], [-0.031, 9.168, -12.566], [-0.033, 2.451, -12.589], [1.255, 1.25, -9.834], [3.779, 3.781, -9.832], [3.767, 8.806, -9.83], [1.253, 3.779, -9.833], [1.262, 8.808, -9.829], [3.778, 1.252, -9.834], [1.261, 6.3, -9.831], [3.767, 6.301, -9.83], [4.22, 8.813, -8.828], [0.81, 1.256, -8.829], [0.808, 8.811, -8.828], [4.224, 3.776, -8.826], [0.809, 6.291, -8.829], [4.221, 6.292, -8.828], [0.812, 3.775, -8.826], [4.222, 1.259, -8.827], [3.862, 7.552, -8.021], [1.166, -0.002, -8.018], [3.865, 2.517, -8.018], [3.865, 0.0, -8.018], [1.163, 7.551, -8.019], [1.166, 5.034, -8.017], [3.864, 5.034, -8.017], [1.166, 2.514, -8.018], [2.513, 7.552, -7.212], [2.516, -0.0, -7.211], [2.515, 5.035, -7.211], [2.516, 2.518, -7.212], [-0.003, -0.001, -7.027], [5.03, 7.551, -7.029], [5.033, 5.033, -7.027], [5.034, 2.516, -7.027], [2.515, 8.811, -6.285], [2.517, 1.259, -6.285], [2.515, 6.294, -6.284], [2.517, 3.776, -6.284], [5.036, 1.258, -6.176], [5.033, 6.292, -6.177], [5.034, 3.774, -6.177], [-0.003, 8.81, -6.178], [1.269, 8.811, -5.339], [3.76, 8.811, -5.338], [3.763, 1.257, -5.339], [1.272, 1.258, -5.338], [1.269, 6.295, -5.338], [3.761, 6.293, -5.338], [1.27, 3.776, -5.339], [3.762, 3.775, -5.339], [1.273, 5.035, -4.45], [3.762, -0.001, -4.449], [1.273, -0.001, -4.45], [3.763, 7.552, -4.449], [3.762, 2.516, -4.45], [1.273, 7.554, -4.448], [3.763, 5.034, -4.45], [1.273, 2.517, -4.45], [2.518, 7.553, -3.561], [2.518, 0.0, -3.561], [2.518, 2.518, -3.561], [2.518, 5.036, -3.561], [0.0, 7.553, -3.561], [0.0, 0.0, -3.561], [0.0, 2.518, -3.561], [5.036, 5.036, -3.561], [2.518, 8.812, -2.67], [2.518, 1.259, -2.67], [2.518, 3.777, -2.67], [2.518, 6.294, -2.67], [0.0, 8.812, -2.67], [0.0, 1.259, -2.67], [5.036, 3.777, -2.67], [5.036, 6.294, -2.67], [3.777, 6.294, -1.78], [3.777, 8.812, -1.78], [3.777, 1.259, -1.78], [3.777, 3.777, -1.78], [1.259, 6.294, -1.78], [1.259, 8.812, -1.78], [1.259, 1.259, -1.78], [1.259, 3.777, -1.78], [3.777, 7.553, -0.89], [3.777, 10.071, -0.89], [3.777, 2.518, -0.89], [3.777, 5.036, -0.89], [1.259, 7.553, -0.89], [1.259, 10.071, -0.89], [1.259, 2.518, -0.89], [1.259, 5.036, -0.89], [0.0, 5.036, 0.0], [0.0, 7.553, 0.0], [0.0, 0.0, 0.0], [0.0, 2.518, 0.0], [2.518, 5.036, 0.0], [2.518, 7.553, 0.0], [2.518, 0.0, 0.0], [2.518, 2.518, 0.0], [0.0, 6.294, 0.89], [0.0, 8.812, 0.89], [0.0, 1.259, 0.89], [5.036, 3.777, 0.89], [2.518, 6.294, 0.89], [2.518, 8.812, 0.89], [2.518, 1.259, 0.89], [2.518, 3.777, 0.89], [1.259, 3.777, 1.78], [1.259, 6.294, 1.78], [1.259, 8.812, 1.78], [1.259, 1.259, 1.78], [3.777, 3.777, 1.78], [3.777, 6.294, 1.78], [3.777, 8.812, 1.78], [3.777, 1.259, 1.78], [1.259, 5.036, 2.67], [1.259, 7.553, 2.67], [1.259, 0.0, 2.67], [1.259, 2.518, 2.67], [3.777, 5.036, 2.67], [3.777, 7.553, 2.67], [3.777, 0.0, 2.67], [3.777, 2.518, 2.67], [2.518, 2.518, 3.561], [2.518, 5.036, 3.561], [2.518, 7.553, 3.561], [2.518, 0.0, 3.561], [5.036, 2.518, 3.561], [5.036, 5.036, 3.561], [5.036, 7.553, 3.561], [0.0, 0.0, 3.561], [2.518, 6.294, 4.444], [2.517, 1.259, 4.444], [2.517, 3.777, 4.443], [2.517, 8.812, 4.444], [5.036, 6.294, 4.456], [5.036, 1.259, 4.456], [5.037, 8.812, 4.457], [5.036, 3.776, 4.456], [3.761, 1.26, 5.339], [1.275, 6.293, 5.34], [1.274, 1.258, 5.341], [3.761, 6.295, 5.34], [3.761, 8.814, 5.339], [1.275, 8.813, 5.341], [3.76, 3.778, 5.338], [1.275, 3.776, 5.34], [3.762, 10.072, 6.229], [1.273, 10.07, 6.231], [3.762, 2.519, 6.226], [3.763, 7.555, 6.227], [1.272, 5.035, 6.228], [1.272, 2.517, 6.228], [3.762, 5.036, 6.228], [1.274, 7.553, 6.228], [5.035, 10.072, 7.066], [5.036, 7.552, 7.065], [-0.001, 5.034, 7.065], [5.034, 2.518, 7.064], [2.518, 0.001, 7.176], [2.517, 5.036, 7.174], [2.518, 2.52, 7.173], [2.519, 7.554, 7.174], [-0.0, 6.293, 7.914], [5.036, 1.26, 7.914], [-0.001, 3.776, 7.915], [0.001, 8.811, 7.913], [2.517, 1.262, 8.1], [2.517, 6.295, 8.101], [2.517, 3.778, 8.102], [2.516, 8.812, 8.101], [3.867, 6.294, 8.906], [1.167, 1.26, 8.907], [1.166, 3.777, 8.908], [3.867, 3.775, 8.907], [1.167, 6.295, 8.907], [3.868, 1.259, 8.905], [3.868, 8.812, 8.905], [1.167, 8.813, 8.907], [4.223, 5.034, 9.716], [0.811, 2.518, 9.718], [4.224, 0.001, 9.716], [0.812, 0.001, 9.717], [4.223, 2.517, 9.716], [0.81, 5.036, 9.717], [0.812, 7.554, 9.718], [4.224, 7.553, 9.717], [3.774, 5.044, 10.72], [1.269, 7.554, 10.719], [3.767, 7.553, 10.718], [1.262, 10.064, 10.722], [3.775, 10.063, 10.721], [1.256, 2.519, 10.726], [3.783, 2.518, 10.725], [1.261, 5.045, 10.721], [0.023, 0.858, 13.399], [0.021, 4.217, 13.4], [0.021, 7.573, 13.394], [2.543, 2.536, 13.591], [2.54, 9.251, 13.584], [2.54, 5.893, 13.584], [0.024, 2.537, 15.714], [0.024, 9.25, 15.714], [0.024, 5.895, 15.714], [2.541, 0.857, 15.782], [2.54, 4.217, 15.782], [2.54, 7.573, 15.78], [0.022, 4.215, 18.148], [0.022, 7.572, 18.148], [0.023, 0.857, 18.149], [2.542, 2.536, 18.2], [2.542, 5.895, 18.2], [2.542, 9.25, 18.2], [2.539, 4.214, 20.552], [2.54, 7.572, 20.556], [2.54, 0.856, 20.555], [0.023, 2.535, 20.5], [0.024, 5.894, 20.5], [0.024, 9.25, 20.501]]}}, {"contact_face": "(100)", "contact_strains_percent": [4.2, 4.2], "area_angstrom2": 25.4, "formula": "C88H8Rh8Y10", "electron_barrier_eV": 3.19, "hole_barrier_eV": 2.11, "interface_energy_J_per_m2": 1.42, "rough_electron_barriers_at_the_semiconductors_upper_and_lower_faces_from_the_field_in_its_middle_eV": [3.13, 3.24], "k_mesh": [6, 6, 1], "largest_force_eV_per_angstrom": 0.195, "relaxation_settled": true, "thickest_mixed_layer_angstrom": 0.0, "contact_atoms": 18, "contact_atoms_over_3.6_angstrom_from_the_semiconductors": 18, "structure_from_the_learned_potential": {"lattice_angstrom": [[5.035, 0.0, 0.0], [0.0, 5.035, 0.0], [-1.199, -2.657, 38.529]], "species": ["Rh", "Rh", "Y", "Y", "H", "H", "H", "H", "C", "C", "C", "C", "C", "C", "C", "C", "C", "C", "C", "C", "C", "C", "C", "C", "C", "C", "C", "C", "C", "C", "C", "C", "C", "C", "C", "C", "C", "C", "C", "C", "C", "C", "C", "C", "C", "C", "C", "C", "C", "C", "C", "C", "C", "C", "C", "C", "C", "C", "C", "C", "C", "C", "C", "C", "C", "C", "C", "C", "C", "C", "C", "C", "C", "C", "C", "C", "C", "C", "C", "C", "C", "C", "C", "C", "C", "C", "C", "C", "C", "C", "C", "C", "C", "C", "C", "C", "H", "H", "H", "H", "Y", "Y", "Rh", "Rh", "Y", "Y", "Rh", "Rh", "Y", "Y", "Rh", "Rh", "Y", "Y"], "cartesian_positions_angstrom": [[3.759, 1.36, -14.587], [1.241, 3.88, -14.587], [1.244, 1.36, -13.137], [3.761, 3.889, -13.145], [2.475, 3.772, -10.718], [0.032, 3.782, -10.712], [5.01, 1.254, -10.711], [2.545, 1.255, -10.716], [5.032, 3.324, -9.704], [5.033, 1.71, -9.702], [2.512, 3.322, -9.706], [2.52, 1.709, -9.706], [3.772, 3.682, -8.909], [3.776, 1.351, -8.899], [1.259, 1.348, -8.907], [1.258, 3.688, -8.902], [3.773, 5.034, -8.091], [1.257, 5.037, -8.093], [3.775, 2.518, -7.915], [1.258, 2.518, -7.914], [5.035, 5.036, -7.169], [2.515, 5.039, -7.165], [2.518, 2.518, -7.06], [5.03, 2.515, -7.064], [2.516, 1.243, -6.226], [0.001, 1.246, -6.225], [5.034, 3.791, -6.227], [2.514, 3.794, -6.223], [3.773, 1.243, -5.339], [1.26, 1.247, -5.334], [3.776, 3.792, -5.338], [1.256, 3.793, -5.336], [3.777, 2.515, -4.455], [1.259, 2.52, -4.453], [3.777, 5.037, -4.442], [1.258, 0.003, -4.442], [2.518, 2.518, -3.561], [2.518, 0.0, -3.561], [0.0, 2.518, -3.561], [0.0, 0.0, -3.561], [2.518, 3.777, -2.67], [2.518, 1.259, -2.67], [0.0, 3.777, -2.67], [0.0, 1.259, -2.67], [3.777, 1.259, -1.78], [3.777, 3.777, -1.78], [1.259, 1.259, -1.78], [1.259, 3.777, -1.78], [3.777, 2.518, -0.89], [3.777, 5.036, -0.89], [1.259, 2.518, -0.89], [1.259, 5.036, -0.89], [0.0, 0.0, 0.0], [0.0, 2.518, 0.0], [2.518, 0.0, 0.0], [2.518, 2.518, 0.0], [0.0, 1.259, 0.89], [0.0, 3.777, 0.89], [2.518, 1.259, 0.89], [2.518, 3.777, 0.89], [1.259, 3.777, 1.78], [1.259, 1.259, 1.78], [3.777, 3.777, 1.78], [3.777, 1.259, 1.78], [1.259, 0.0, 2.67], [1.259, 2.518, 2.67], [3.777, 0.0, 2.67], [3.777, 2.518, 2.67], [2.518, 2.518, 3.561], [2.518, 0.0, 3.561], [5.036, 2.518, 3.561], [5.036, 0.0, 3.561], [5.036, 3.789, 4.452], [2.518, 3.791, 4.452], [2.516, 1.245, 4.449], [-0.004, 1.246, 4.45], [3.777, 3.789, 5.343], [3.773, 1.248, 5.34], [1.259, 3.788, 5.342], [1.256, 1.245, 5.337], [3.771, 2.518, 6.185], [1.255, 2.514, 6.179], [3.775, 0.003, 6.281], [1.256, 5.036, 6.28], [2.51, 2.511, 7.032], [-0.004, 2.516, 7.031], [2.517, 5.033, 7.204], [-0.003, 0.002, 7.204], [2.515, 3.684, 8.014], [-0.004, 1.349, 8.019], [2.508, 1.344, 8.024], [-0.008, 3.689, 8.018], [1.251, 1.71, 8.828], [1.254, 3.327, 8.819], [3.77, 1.711, 8.814], [3.772, 3.323, 8.819], [1.226, 1.265, 9.841], [1.282, 3.776, 9.832], [3.75, 3.772, 9.831], [3.795, 1.252, 9.822], [5.073, 3.722, 12.301], [2.556, 1.192, 12.305], [5.068, 1.202, 13.752], [2.55, 3.722, 13.752], [5.07, 3.729, 15.547], [2.552, 1.21, 15.548], [2.553, 3.729, 17.176], [5.07, 1.212, 17.176], [5.074, 3.733, 18.847], [2.557, 1.216, 18.846], [2.557, 3.735, 20.516], [5.075, 1.217, 20.516], [5.077, 3.738, 22.146], [2.559, 1.222, 22.143]]}, "structure_relaxed_in_r2scan": {"lattice_angstrom": [[5.035, 0.0, 0.0], [0.0, 5.035, 0.0], [-1.213, -2.627, 39.572]], "species": ["Rh", "Rh", "Y", "Y", "H", "H", "H", "H", "C", "C", "C", "C", "C", "C", "C", "C", "C", "C", "C", "C", "C", "C", "C", "C", "C", "C", "C", "C", "C", "C", "C", "C", "C", "C", "C", "C", "C", "C", "C", "C", "C", "C", "C", "C", "C", "C", "C", "C", "C", "C", "C", "C", "C", "C", "C", "C", "C", "C", "C", "C", "C", "C", "C", "C", "C", "C", "C", "C", "C", "C", "C", "C", "C", "C", "C", "C", "C", "C", "C", "C", "C", "C", "C", "C", "C", "C", "C", "C", "C", "C", "C", "C", "C", "C", "C", "C", "H", "H", "H", "H", "Y", "Y", "Rh", "Rh", "Y", "Y", "Rh", "Rh", "Y", "Y", "Rh", "Rh", "Y", "Y"], "cartesian_positions_angstrom": [[3.767, 1.312, -15.27], [1.249, 3.828, -15.27], [1.247, 1.312, -13.847], [3.764, 3.831, -13.855], [2.512, 3.754, -10.73], [0.009, 3.757, -10.728], [5.029, 1.281, -10.722], [2.526, 1.279, -10.733], [5.035, 3.329, -9.718], [5.036, 1.709, -9.713], [2.518, 3.328, -9.719], [2.516, 1.707, -9.724], [3.776, 3.686, -8.91], [3.773, 1.352, -8.91], [1.262, 1.35, -8.909], [1.259, 3.686, -8.91], [3.778, 5.037, -8.104], [1.257, 5.036, -8.102], [3.777, 2.519, -7.917], [1.258, 2.518, -7.917], [5.034, 5.034, -7.173], [2.519, 5.037, -7.176], [2.518, 2.52, -7.066], [5.035, 2.518, -7.066], [2.518, 1.246, -6.229], [-0.0, 1.245, -6.228], [5.035, 3.79, -6.227], [2.517, 3.793, -6.227], [3.777, 1.243, -5.339], [1.258, 1.244, -5.339], [3.776, 3.794, -5.339], [1.258, 3.794, -5.338], [3.777, 2.518, -4.457], [1.259, 2.519, -4.456], [3.776, 5.036, -4.443], [1.259, 0.001, -4.443], [2.518, 2.518, -3.561], [2.518, 0.0, -3.561], [0.0, 2.518, -3.561], [0.0, 0.0, -3.561], [2.518, 3.777, -2.67], [2.518, 1.259, -2.67], [0.0, 3.777, -2.67], [0.0, 1.259, -2.67], [3.777, 1.259, -1.78], [3.777, 3.777, -1.78], [1.259, 1.259, -1.78], [1.259, 3.777, -1.78], [3.777, 2.518, -0.89], [3.777, 5.036, -0.89], [1.259, 2.518, -0.89], [1.259, 5.036, -0.89], [0.0, 0.0, 0.0], [0.0, 2.518, 0.0], [2.518, 0.0, 0.0], [2.518, 2.518, 0.0], [0.0, 1.259, 0.89], [0.0, 3.777, 0.89], [2.518, 1.259, 0.89], [2.518, 3.777, 0.89], [1.259, 3.777, 1.78], [1.259, 1.259, 1.78], [3.777, 3.777, 1.78], [3.777, 1.259, 1.78], [1.259, 0.0, 2.67], [1.259, 2.518, 2.67], [3.777, 0.0, 2.67], [3.777, 2.518, 2.67], [2.518, 2.518, 3.561], [2.518, 0.0, 3.561], [5.036, 2.518, 3.561], [5.036, 0.0, 3.561], [5.038, 3.791, 4.45], [2.519, 3.792, 4.451], [2.516, 1.245, 4.45], [0.002, 1.244, 4.45], [3.779, 3.791, 5.337], [3.777, 1.247, 5.335], [1.26, 3.79, 5.339], [1.259, 1.246, 5.339], [3.777, 2.518, 6.176], [1.261, 2.518, 6.179], [3.776, 0.002, 6.284], [1.261, 5.036, 6.286], [2.52, 2.519, 7.029], [-0.0, 2.518, 7.026], [2.52, 5.037, 7.215], [-0.0, 0.001, 7.212], [2.518, 3.688, 8.018], [0.002, 1.349, 8.016], [2.517, 1.35, 8.02], [0.002, 3.687, 8.017], [1.259, 1.71, 8.825], [1.259, 3.33, 8.825], [3.779, 1.708, 8.823], [3.778, 3.328, 8.822], [1.252, 1.282, 9.837], [1.269, 3.761, 9.835], [3.77, 3.758, 9.833], [3.788, 1.28, 9.834], [5.076, 3.712, 12.758], [2.558, 1.192, 12.759], [5.076, 1.195, 14.171], [2.558, 3.712, 14.172], [5.074, 3.714, 15.983], [2.556, 1.196, 15.982], [2.556, 3.715, 17.585], [5.074, 1.198, 17.585], [5.073, 3.717, 19.231], [2.556, 1.199, 19.23], [2.555, 3.718, 20.872], [5.073, 1.2, 20.872], [5.072, 3.718, 22.487], [2.554, 1.201, 22.483]]}}], "notes_on_the_results": {"notes": ["the search could add or remove atoms at the chemical potentials given, as if from a reservoir, and the interface energy includes what that gained; had the two crystals been their only source, with pure elements left over, the same cells would give 1.76 J/m², or less if those elements reacted in turn"]}, "run_times": ["structure search with the learned potential PET-MAD, 2 runs (114 to 228 atoms): 903 to 1,563 s each on 16 vCPUs (AMD EPYC).", "r²SCAN relaxation in our DFT code, 2 runs (114 to 228 atoms): 289 to 532 s each on 16 vCPUs (AMD EPYC).", "r²SCAN single point in our DFT code, 2 runs (114 to 228 atoms): 197 to 594 s each on 16 vCPUs (AMD EPYC)."]}